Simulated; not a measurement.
{"formula": "IrPd4Pt15", "space_group": "P4/mmm", "property": "magnetic ground state among collinear orders", "method": {"name": "r²SCAN", "program": "dft", "known_error": "On metals with no moment on V to Ni or in an f shell in our tests, it told rightly whether a magnet has a net moment or is an antiferromagnet in 4 of 7, gave moments to 7 of 18 that have no magnetic order, and made weak magnets' moments several times too large. Its competing phases and elements may have used any of our builds. Put on one zero, their energies agreed within 0.13 meV per atom in nine of ten, but about one magnetic run in fifty ended in another state."}, "notes": ["The moments are spins alone, and a site's is that within a sphere whose radius is about 0.4 of its atom's shortest bond.", "A label such as Pd1 counts that element's sites, in the structure's order.", "The values with spin–orbit coupling rest on a further run, with no atom moved and the spins started along c. All the others leave it out.", "This is the lowest state found from 84 collinear starts.", "r²SCAN can give a metal moments that are too large, or that the real one lacks, and can choose the wrong order."], "caution": "Some of these results are doubtful; see the notes after them.", "values": {"magnetic_order": "ferromagnetic", "kind_of_order_is_decided_in_this_method": true, "net_moment_μB_per_formula_unit": 3.77, "magnetisation_T": 0.15, "site_moments_μB": {"Ir": 0.3, "Pd1": 0.17, "Pd2": 0.28, "Pt1": 0.15, "Pt2": 0.22, "Pt3": 0.2, "Pt4": 0.19, "Pt5": 0.16, "Pt6": 0.17}, "spin_polarisation_at_fermi_level_percent": -8, "with_spin_orbit": {"sizes_of_spin_moments_μB": {"Ir": 0.0, "Pd": 0.0, "Pt": 0.0}, "net_spin_moment_μB_per_formula_unit": 0.0}, "without_it_on_the_same_k_points": {"sizes_of_spin_moments_μB": {"Ir": 0.19, "Pd": {"from": 0.14, "to": 0.25}, "Pt": {"from": 0.09, "to": 0.2}}, "net_spin_moment_μB_per_formula_unit": 2.99}}, "structure": {"cell": {"a": 3.93, "c": 19.608}, "sites": [["Ir", "1a", 0, 0, 0], ["Pd", "2g", 0, 0, 0.1982], ["Pd", "2g", 0, 0, 0.4002], ["Pt", "1c", 0.5, 0.5, 0], ["Pt", "2e", 0, 0.5, 0.5], ["Pt", "2h", 0.5, 0.5, 0.2001], ["Pt", "2h", 0.5, 0.5, 0.3995], ["Pt", "4i", 0, 0.5, 0.0984], ["Pt", "4i", 0, 0.5, 0.2996]], "relaxed_in": "r²SCAN", "starting_structure": "a calculated one from the Alexandria database"}, "ground_state": {"method": "r²SCAN", "program": "dft", "energy_above_hull_meV_per_atom": 16}, "notes_on_the_results": {"notes": ["The polarisation is averaged over about 0.1 eV, and is negative since it favours the minority spin.", "Its states at the Fermi level have no value with spin–orbit coupling, since the ground state and the further runs with it and without it don't all have the same net moment, which may or may not be the coupling's doing.", "The moments vanish in a run with spin–orbit coupling, so the magnetic order that is given may exist only without it."]}}